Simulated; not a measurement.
{"formula": "Ba4Bi2O", "space_group": "I4mm", "property": "orbital make-up of the electronic states", "method": {"name": "r²SCAN+rVV10, with Löwdin's projections of the states", "program": "our DFT code", "known_error": "In our tests on 61 crystals, our DFT code and VASP agreed within 0.05 eV on a centre and 1 point on a share nine times in ten, but another choice of orbitals often changes a share by 10 to 60% of itself, and typically moves a centre by 0.1 eV, or by 0.3 for an early metal's d and 0.7 for a metal's p."}, "notes": ["Our DFT code projects the states on free atoms' orbitals, made orthogonal by Löwdin's method, and our own script averages over energy, so counts and shares are approximate.", "A shell's centre is the mean energy of the middle 80% of its filled states, over all its element's atoms, and its marks are the means around their 10% and 90% points. Its count includes its share of the bonds, so a formally empty shell has one too.", "What a shell has below the lowest energy that is counted, as in the 2s bands of N, O and F, is left out, so its count can be short.", "Energies are from the valence-band top, and states are counted down to −12 eV, or −17 for Ba 5p and Bi 6s. A shell may have gaps between its marks, so its centre is a mean and needn't be a level. Weight in a distant band can pull a mark far out, and the centre too.", "The shares of the highest filled and the lowest empty state are means over any states that are degenerate with them. Those within 0.3 eV can differ, since a flatter band nearby can outweigh that state.", "The rest of the states lies in shells that aren't named, such as most elements' outer s, or in no orbital, as between the atoms. Most metals' empty p shells aren't projected on, so their neighbours' counts and shares take in part of that weight.", "The empty d shell of Ba is projected on for the shares, and not for the counts.", "The d shell of Ba is wide enough to take in part of the neighbours' states, so its weight in the filled states can be too high.", "These states are calculated without spin–orbit coupling, which would split Ba 5p and Bi 6p, and could mix or swap the make-up of the band edges.", "The remaining notes are on the crystal's structure and ground state.", "The ground state's two gaps alone don't show whether spin–orbit coupling has inverted the bands.", "Without spin–orbit coupling, the gap in r²SCAN+rVV10 of a compound of Pb, Bi or Po can be far wider than the real one, as it is in PbTe and Bi₂Te₃.", "With spin–orbit coupling a gap in r²SCAN+rVV10 is usually too narrow, unless the bands are inverted, so it needn't be nearer the real one than the gap without."], "values": {"filled_shells": {"Ba 5p": {"electrons_per_atom": 5.9, "centre_eV": -13.54, "lower_mark_eV": -14.0, "upper_mark_eV": -12.9}, "Bi 6s": {"electrons_per_atom": 1.8, "centre_eV": -9.53, "lower_mark_eV": -9.9, "upper_mark_eV": -9.4}, "Bi 6p": {"electrons_per_atom": 4.8, "centre_eV": -1.03, "lower_mark_eV": -1.7, "upper_mark_eV": -0.5}, "O 2p": {"electrons_per_atom": 5.3, "centre_eV": -2.95, "lower_mark_eV": -3.5, "upper_mark_eV": -2.3}}, "shares_within_0.3_eV_of_the_valence_band_top_percent": {"Bi 6p": 82, "Ba 5d": 13, "the rest": 4}, "shares_within_0.3_eV_of_the_conduction_band_bottom_percent": {"Ba 5d": 89, "Bi 6p": 5, "the rest": 6}, "shares_of_the_highest_filled_state_percent": {"Bi 6p": 95, "the rest": 5}, "shares_of_the_lowest_empty_state_percent": {"Ba 5d": 96, "the rest": 4}}, "structure": {"cell": {"a": 5.26, "c": 18.766}, "sites": [["Ba", "2a", 0, 0, 0], ["Ba", "2a", 0, 0, 0.3436], ["Ba", "4b", 0, 0.5, 0.1632], ["Bi", "2a", 0, 0, 0.5276], ["Bi", "2a", 0, 0, 0.8024], ["O", "2a", 0, 0, 0.144]], "relaxed_in": "r²SCAN+rVV10", "starting_structure": "a calculated one from the Materials Project"}, "ground_state": {"method": "r²SCAN+rVV10", "program": "our DFT code", "energy_above_hull_meV_per_atom": 0, "magnetic_order": "none"}, "notes_on_the_results": {"notes": ["The highest energy at which Ba 5p holds most of the states is −12.65 eV, and the next band begins 2.75 eV above that."]}, "run_times": {"this_property": ["Our DFT code, r²SCAN+rVV10 single point with density of states, 2 runs (7 atoms, 6×6×6 k-mesh, 11×11×11 k-mesh for the density of states): 43 s each on 16 vCPUs.", "Of these, the runs added for the analysis of the shells used 11 vCPU-minutes.", "Of these, the runs added for the analysis of the band edges used 11 vCPU-minutes."]}}